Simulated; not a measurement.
{"formula": "LiCrGe2O6", "space_group": "P2_1/c", "property": "relaxed structure and ground state", "method": {"name": "r²SCAN", "program": "VASP 6.6.1", "in_general": "The crystal is relaxed with density functional theory in VASP, a plane-wave PAW code, using r²SCAN, a meta-GGA functional, with spin. DFT starts from a learned potential's guess (PET-MAD or PET-OMat) where that lies near the starting structure, and from the starting structure too where the guess goes far. A few collinear magnetic orders are tried wherever a moment survives, and the relaxation keeps the starting symmetry unless such an order lowers it. All this is at 0 K, for perfectly ordered crystals, without zero-point energy, spin–orbit coupling, a Hubbard U or long-range dispersion forces. VASP gives the energies, forces and stresses, and our own optimiser moves the atoms and the cell, with the stress corrected for the finite cutoff."}, "caution": "Some of these results are doubtful; see the notes after them.", "values": {"volume_Å3_per_atom": 10.87, "density_g_per_cm3": 4.59, "formation_energy_eV_per_atom": -2.05, "cohesive_energy_eV_per_atom": 5.01, "band_gap_eV": 2.71, "least_direct_gap_eV": 2.79, "magnetic_order": "ferromagnetic", "net_spin_moment_μB_per_formula_unit": 3.0, "largest_atomic_spin_moment_μB": 2.37}, "structure": {"cell": {"a": 9.547, "b": 8.738, "c": 5.349, "beta": 103.03}, "sites": [["Li", "4e", 0.2436, 0.0101, 0.4595], ["Cr", "4e", 0.2485, 0.6593, 0.4589], ["Ge", "4e", 0.0546, 0.1587, 0.8266], ["Ge", "4e", 0.4532, 0.1556, 0.2278], ["O", "4e", 0.1129, 0.1856, 0.1622], ["O", "4e", 0.1331, 0.5053, 0.2424], ["O", "4e", 0.1363, 0.668, 0.7393], ["O", "4e", 0.3569, 0.6667, 0.1815], ["O", "4e", 0.3818, 0.2069, 0.4941], ["O", "4e", 0.3854, 0.5264, 0.6695]], "relaxed_in": "r²SCAN", "starting_structure": "a measured one from the Crystallography Open Database", "before_relaxation": {"space_group": "P2_1/c", "cell": {"a": 9.52, "b": 8.719, "c": 5.341, "beta": 103.15}, "sites": [["Li", "4e", 0.2429, 0.0141, 0.4639], ["Cr", "4e", 0.2487, 0.6599, 0.4614], ["Ge", "4e", 0.0542, 0.1584, 0.8246], ["Ge", "4e", 0.4532, 0.1556, 0.2266], ["O", "4e", 0.1129, 0.1891, 0.1577], ["O", "4e", 0.1308, 0.5072, 0.2447], ["O", "4e", 0.1359, 0.6679, 0.7409], ["O", "4e", 0.3573, 0.6675, 0.1841], ["O", "4e", 0.3824, 0.2094, 0.4903], ["O", "4e", 0.3858, 0.5259, 0.6688]]}}, "measured": ["Measured at 295 K: a = 9.520 Å, b = 8.719 Å, c = 5.341 Å and β = 103.15° (Redhammer et al., Acta Crystallographica C, 2008; COD 2016855). The relaxed volume is 0.7% larger. In the measured cell, the relaxed fractional coordinates put every atom within 0.05 Å of its measured place."], "notes_on_the_results": {"notes": ["Relaxed LiCrGe₂O₆: space group P2_1/c, 40 atoms in the primitive cell, 10.87 Å³ per atom, 4.59 g/cm³", "Neighbours: Li has 6 O at 2.04 to 2.35 Å [LiO₆ octahedron, uneven bonds, angles 74 to 114°]. Cr has 6 O at 1.91 to 2.06 Å [CrO₆ octahedron, angles 80 to 99°]. Ge1 and Ge2 have 4 O at 1.72 to 1.78 Å [GeO₄ tetrahedron, angles 101 to 118°]. O1 and O5 have 2 Ge at 1.76 to 1.78 Å (123 to 126° apart) and 1 Li at 2.15 to 2.35 Å. O2 has 1 Ge at 1.72 Å, 1 Cr at 1.95 Å and 1 Li at 2.04 Å. O3 and O4 have 1 Ge at 1.77 to 1.78 Å, 2 Cr at 1.99 to 2.06 Å and 1 Li at 2.08 to 2.09 Å. O6 has 1 Ge at 1.72 Å, 1 Cr at 1.91 Å (Ge–O–Cr 148°) and 1 Li at 2.30 Å. The shortest Li–Ge distance is 2.88 Å, Li–Cr 3.05 Å, Cr–Cr 3.11 Å, Ge–Ge 3.11 Å and Cr–Ge 3.22 Å.", "Formation energy: −2.050 eV per atom, from bcc Li (space group Im-3m), antiferromagnetic bcc Cr (space group Im-3m), Ge (space group Fd-3m) and O₂ molecules.", "Magnetism: undecided, since the lowest states are too close to rank with confidence. One has opposed spins and no net moment, and the results here are for another, which is ferromagnetic, with a net moment of 3.00 μB per formula unit (μ₀M = 0.322 T). The moments within atomic spheres, whose radii are about 0.4 of each atom's shortest bond and so grow with it, are Cr 2.37 μB.", "This is the lowest state found from 13 collinear starts. On the structure relaxed from parallel spins, rougher runs with fewer k-points give the states these energies in meV per Cr, by the share of Cr–Cr pairs that are opposed: none at 3.11 Å, none at 5.48 Å and all at 5.60 Å, −1.1; none at 3.11 Å, all at 5.48 Å and none at 5.60 Å, −0.3; none at 3.11 Å, all at 5.48 Å and all at 5.60 Å, −0.1; parallel, 0; all at 3.11 Å, none at 5.48 Å and all at 5.60 Å, +0.2. The differences below zero are too small for those runs to tell, and weren't followed up. The gap depends on the order: in r²SCAN and on the same k-points, the other state, with opposed spins and no net moment, has a gap that is 0.31 eV wider. The list leaves out further states, from +0.4 up.", "Band gap (r²SCAN): 2.71 eV, indirect, from a point near k = (0.5, 0.42, 0) to a point near k = (0.38, 0, −0.4). Both edges belong to the majority spin. The least direct gap within one spin is 2.79 eV, at a point near k = (0.35, 0.02, −0.4). Here k is in the reciprocal axes of the conventional cell."]}, "run_times": {"this_calculation": ["VASP, r²SCAN single point, 16 runs (spin-polarised): from 6.6 min (40 atoms, 12 k-points, light settings) to 51 min (80 atoms, 6 k-points, light settings) on 16 vCPUs, summing to 5.9 h.", "VASP, r²SCAN single point (40 atoms, 12 k-points, light settings): 15 min on 4 vCPUs (AMD EPYC).", "VASP, r²SCAN single point (40 atoms, 54 k-points, spin-polarised): 44 min on 32 vCPUs (AMD EPYC).", "The learned potential PET-OMat, finite-difference Hessian to precondition DFT's relaxation, 2 runs (40 atoms): 14 to 19 s each on 4 vCPUs (AMD EPYC).", "VASP, r²SCAN relaxation, 2 runs (40 atoms, 16 k-points, spin-polarised): 18 min (2 steps) and 2.3 h (11 steps) on 16 vCPUs.", "VASP, r²SCAN single point with band energies (40 atoms, 54 k-points, bands at 154 k-points, spin-polarised): 1.8 h on 32 vCPUs (AMD EPYC).", "Together these used 217 vCPU-hours."]}}